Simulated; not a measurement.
{"formula": "Pb2VO2(SeO3)2Cl", "space_group": "P2_1", "property": "relaxed structure and ground state", "method": {"name": "vdW-DF3-opt2", "program": "VASP 6.6.1", "in_general": "The crystal is relaxed with density functional theory in VASP, a plane-wave PAW code, using vdW-DF3-opt2, a nonlocal van der Waals functional, with spin. DFT starts from a learned potential's guess (PET-MAD or PET-OMat) where that lies near the starting structure, and from the starting structure too where the guess goes far. A few collinear magnetic orders are tried wherever a moment survives, and the relaxation keeps the starting symmetry unless such an order lowers it. All this is at 0 K, for perfectly ordered crystals, without zero-point energy, spin–orbit coupling or a Hubbard U. VASP gives the energies, forces and stresses, and our own optimiser moves the atoms and the cell, with the stress corrected for the finite cutoff.", "caveats": ["Spin–orbit coupling, which is left out, may narrow or close this gap. In our tests on 186 insulators with lead, pooled over methods from PBE and r²SCAN to hybrids and G₀W₀, it took 0.3 eV off the gap in the median, and up to 1.4."]}, "values": {"volume_Å3_per_atom": 15.64, "density_g_per_cm3": 5.97, "formation_energy_eV_per_atom": -1.479, "band_gap_eV": 1.37, "least_direct_gap_eV": 1.43, "magnetic_order": "none"}, "structure": {"cell": {"a": 8.324, "b": 5.307, "c": 10.647, "beta": 111.43}, "sites": [["Pb", "2a", 0.1777, 0, 0.1858], ["Pb", "2a", 0.2944, 0.4637, 0.5086], ["V", "2a", 0.351, 0.488, 0.9427], ["Se", "2a", 0.129, 0.9758, 0.8049], ["Se", "2a", 0.4942, 0.4585, 0.2732], ["Cl", "2a", 0.1197, 0.9506, 0.4516], ["O", "2a", 0.0865, 0.4219, 0.2586], ["O", "2a", 0.1303, 0.2532, 0.8912], ["O", "2a", 0.1858, 0.7532, 0.9417], ["O", "2a", 0.3255, 0.3846, 0.1251], ["O", "2a", 0.333, 0.5368, 0.7857], ["O", "2a", 0.4227, 0.7244, 0.33], ["O", "2a", 0.4423, 0.2379, 0.3742], ["O", "2a", 0.47, 0.1642, 0.9627]], "relaxed_in": "vdW-DF3-opt2", "starting_structure": "a measured one from the Crystallography Open Database", "before_relaxation": {"space_group": "P2_1", "cell": {"a": 8.333, "b": 5.317, "c": 10.71, "beta": 111.7}, "sites": [["Pb", "2a", 0.1767, 0, 0.1829], ["Pb", "2a", 0.2927, 0.458, 0.5025], ["V", "2a", 0.3467, 0.4774, 0.9432], ["Se", "2a", 0.125, 0.9668, 0.808], ["Se", "2a", 0.4919, 0.4532, 0.2748], ["Cl", "2a", 0.1195, 0.9442, 0.4466], ["O", "2a", 0.0885, 0.4186, 0.2591], ["O", "2a", 0.1312, 0.2324, 0.8981], ["O", "2a", 0.174, 0.7419, 0.9349], ["O", "2a", 0.3269, 0.3834, 0.1282], ["O", "2a", 0.3293, 0.5123, 0.7878], ["O", "2a", 0.424, 0.7131, 0.3324], ["O", "2a", 0.4433, 0.233, 0.3738], ["O", "2a", 0.4784, 0.1561, 0.9692]]}}, "measured": ["Measured at an unlisted temperature: a = 8.333 Å, b = 5.317 Å, c = 10.710 Å and β = 111.70° (Cao et al., Inorganic Chemistry, 2014; COD 4340646). The relaxed volume is 0.7% smaller. In the measured cell, the relaxed fractional coordinates put every atom within 0.10 Å of its measured place."], "notes_on_the_results": {"notes": ["Relaxed Pb₂VO₂(SeO₃)₂Cl: space group P2_1, 28 atoms in the primitive cell, 15.64 Å³ per atom, 5.97 g/cm³", "Neighbours: Pb1 has 6 O at 2.52 to 2.93 Å and 1 Cl at 3.05 Å [1 more O at 3.13 Å]. Pb2 has 6 O at 2.51 to 2.87 Å and 2 Cl at 2.92 and 3.04 Å [1 more Cl at 3.62 Å]. V has 6 O (2 at 1.64 to 1.74 and 4 at 1.96 to 2.12 Å, the nearest two 104° apart) [VO₆ octahedron, uneven bonds, angles 73 to 104°]. Se1 and Se2 have 3 O at 1.69 to 1.80 Å [SeO₃ trigonal pyramid]. Cl has 3 Pb (1 at 2.92, 1 at 3.04 and 1 at 3.05 Å). O1 has 1 Se at 1.69 Å and 2 Pb at 2.57 and 2.60 Å. O2 and O3 have 1 Se at 1.73 to 1.80 Å, 1 V at 1.96 to 2.12 Å (Se–O–V 117 to 118°) and 1 Pb at 2.72 to 2.93 Å. O4 has 1 Se at 1.73 Å, 1 V at 2.10 Å (Se–O–V 117°) and 1 Pb at 2.58 Å. O5 has 1 V at 1.64 Å and 1 Pb at 2.87 Å (V–O–Pb 163°). O6 and O7 have 1 Se at 1.72 to 1.75 Å and 3 Pb at 2.51 to 2.86 Å. O8 has 2 V at 1.74 and 1.96 Å (146° apart). The shortest V–V distance is 3.53 Å.", "DFT ends in this structure both from the starting structure and from a learned potential's guess.", "Formation energy: −1.479 eV per atom, from fcc Pb (space group Fm-3m), bcc V (space group Im-3m), trigonal Se (space group P3_121), Cl₂ molecules and O₂ molecules.", "Magnetism: no moments survive from a start with parallel spins.", "Band gap (vdW-DF3-opt2): 1.37 eV, indirect, from a point near k = (0, 0.39, 0.5) to Γ. The least direct gap is 1.43 eV, at the zone-boundary point k = (0, 0, 0.5). Spin–orbit coupling, which is left out, may narrow or close this gap. In our tests on 186 insulators with lead, pooled over methods from PBE and r²SCAN to hybrids and G₀W₀, it took 0.3 eV off the gap in the median, and up to 1.4. Here k is in the reciprocal axes of the conventional cell."]}, "run_times": {"this_calculation": ["The learned potential PET-OMat, first guess at the structure, which DFT may not use (28 atoms): 10 s on 4 vCPUs (Intel Xeon).", "VASP, vdW-DF3-opt2 single point, 2 runs (28 atoms, 12 k-points, spin-polarised, light settings): 1.8 to 2.1 min each on 32 vCPUs.", "The learned potential PET-OMat, finite-difference Hessian to precondition DFT's relaxation, 3 runs (28 atoms): 14 to 16 s each on 4 vCPUs (AMD EPYC), summing to 46 s.", "VASP, vdW-DF3-opt2 relaxation, 3 runs (28 atoms): from 6.7 min (9 k-points, 7 steps) to 9.1 min (12 k-points, 7 steps) on 32 vCPUs, summing to 24 min.", "VASP, vdW-DF3-opt2 single point with band energies (28 atoms, 24 k-points, bands at 78 k-points): 9.6 min on 32 vCPUs (AMD EPYC).", "Together these used 20 vCPU-hours."]}}